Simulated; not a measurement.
{"material": "TaNi₂ on AlGaAs₂(001)", "family": "metallic compounds on III–V and II–VI semiconductors", "design": {"semiconductor": "AlGaAs2", "face": "(001)", "contact": "TaNi2"}, "name": "TaNi₂ on AlGaAs₂(001)", "semiconductor": "AlGaAs2", "semiconductor_face": "(001)", "contact": "TaNi2", "contact_structure": "relaxed from COD 1522278", "contact_space_group": "I4/mmm", "spin": "none, so any magnetic order is left out", "terminating_element": null, "segregated_element": null, "method": "Periodic cells of alternating semiconductor and contact, each with two interfaces and its own orientation of the contact, which takes the strain. The learned potential PET-MAD chose each cell's endings and arrangement. Our DFT code then relaxed all but the semiconductor's middle in r²SCAN (PAW, 480 eV). A barrier joins r²SCAN's Fermi level to the bulk's HSE06 band edges through the electrostatic potential in that middle, with spin–orbit coupling in the valence edge. It and the interface energy are means of the cell's two interfaces. The interface energy is against the bulk semiconductor and the strained contact, whose strain energy is the learned potential's, at the chemical potentials given, which are in the middle of any range that is left free, and against the pure element for any added atoms. That with no reservoir has each cell at the potentials that favour it least, of those that the two crystals allow with the difference between the two mixed elements held as given. A relaxation has settled once its forces are under 0.12 eV/Å and the next step promises under 0.03 eV, or once they are under 0.35 eV/Å and two steps have gained under 0.03 eV.", "check_against_measurements": {"summary": "This method failed its comparison with measurements on such contacts. Against 47 published barriers of cleanly laid contacts on III–V crystals, nearly all pure metals and two on an antimony-covered face, it was 0.30 eV off (root mean square), and 0.19 eV too low on average. The difference between two contacts on one crystal was 0.22 eV off, which is worse than the 0.17 eV of predicting none, though the difference between two semiconductors under one metal did beat that. These compounds, the ordered alloys and interface energies are unchecked. So these values are this method's, and aren't known to be a real contact's.", "properties": {}}, "notes": ["arsenic's chemical potential is against its layers as r²SCAN relaxed them, which lie much further apart than in grey arsenic", "every interface is clean and at 0 K; the search lets the outer 3 to 4 Å of each crystal mix, which for a reactive metal can take up most or all of the contact, as that may be only 11 Å thick", "the search is short and can miss the lowest arrangement, and the barriers have no image lowering or band bending", "the k-mesh is shifted to leave out the zone's centre, so states at a band's very edge aren't sampled; a negative barrier means that the Fermi level lies in the band, and its size is rough", "VASP supplied the band edges' small steps from the k-mesh to the true extrema, and the spin–orbit shift", "the two mixed elements' chemical potentials differ as the energies of formation of AlAs and GaAs do, or as nearly as the contact allows", "AlGaAs₂ is an ordered crystal, which stands for the alloy with equal parts", "a parent compound's calculated gap is 0.2 to 0.4 eV too narrow, so this crystal's is probably narrower than the real alloy's"], "caution": "Some of these results are doubtful; see the notes after them.", "electron_barrier_eV": 0.94, "hole_barrier_eV": 0.8, "hse06_band_gap_eV": 1.74, "interface_energy_J_per_m2": 1.01, "interface_energy_with_no_reservoir_J_per_m2": 1.4, "values_are": "means over the cells", "cells_without_a_result": 0, "barrier_standard_error_eV": 0.07, "barrier_standard_error_is": "from the 0.14 eV by which such a contact's cells usually scatter", "chemical_potentials_against_the_elements_eV": {"Al": -0.79, "Ga": -0.45, "As": -0.45, "Ta": -0.48, "Ni": -0.24}, "cells": [{"contact_face": "(112)", "contact_strains_percent": [0.9, -0.3], "area_angstrom2": 80.6, "formula": "Al20As45Ga20Ni56Ta24", "electron_barrier_eV": 0.94, "hole_barrier_eV": 0.8, "interface_energy_J_per_m2": 1.17, "rough_electron_barriers_at_the_semiconductors_upper_and_lower_faces_from_the_field_in_its_middle_eV": [0.86, 1.03], "k_mesh": [4, 4, 1], "largest_force_eV_per_angstrom": 0.057, "relaxation_settled": true, "thickest_mixed_layer_angstrom": 1.4, "contact_atoms": 80, "contact_atoms_over_3.6_angstrom_from_the_semiconductors": 45, "structure_from_the_learned_potential": {"lattice_angstrom": [[4.015, 8.029, 0.0], [-8.029, 4.015, 0.0], [4.154, 1.443, 36.141]], "species": ["Ta", "Ta", "Ta", "Ta", "Ni", "Ni", "Ni", "Ni", "Ni", "Ni", "Ni", "Ni", "Ta", "Ta", "Ta", "Ta", "Ni", "Ni", "Ni", "Ni", "Ni", "Ni", "Ni", "As", "Ni", "As", "As", "As", "As", "Al", "Al", "Al", "Al", "Al", "As", "As", "As", "As", "As", "Ga", "Ga", "Ga", "Ga", "Ga", "As", "As", "As", "As", "As", "Al", "Al", "Al", "Al", "Al", "As", "As", "As", "As", "As", "Ga", "Ga", "Ga", "Ga", "Ga", "As", "As", "As", "As", "As", "Al", "Al", "Al", "Al", "Al", "As", "As", "As", "As", "As", "Ga", "Ga", "Ga", "Ga", "Ga", "As", "As", "As", "As", "As", "Al", "Al", "Al", "Al", "Al", "As", "As", "As", "As", "As", "Ga", "Ga", "Ga", "Ga", "Ga", "Ni", "As", "As", "As", "As", "Ni", "Ni", "Ni", "As", "Ni", "Ni", "Ni", "Ni", "Ta", "Ta", "Ta", "Ta", "Ni", "Ni", "Ni", "Ni", "Ni", "Ni", "Ni", "Ni", "Ta", "Ta", "Ta", "Ta", "Ni", "Ni", "Ni", "Ni", "Ni", "Ni", "Ni", "Ni", "Ta", "Ta", "Ta", "Ta", "Ni", "Ni", "Ni", "Ni", "Ni", "Ni", "Ni", "Ni", "Ta", "Ta", "Ta", "Ta", "Ni", "Ni", "Ni", "Ni", "Ni", "Ni", "Ni", "Ni"], "cartesian_positions_angstrom": [[-5.634, 5.635, -15.24], [-1.616, 3.656, -15.222], [-3.628, 9.686, -15.193], [0.404, 7.665, -15.206], [-5.525, 8.129, -14.394], [-1.485, 6.11, -14.403], [-3.5, 2.084, -14.298], [-7.506, 4.117, -14.314], [0.358, 2.674, -14.157], [-3.672, 4.664, -14.06], [-1.666, 8.682, -14.019], [2.366, 6.664, -13.981], [-3.578, 7.12, -13.198], [-5.601, 3.06, -13.079], [-1.506, 1.162, -13.076], [0.492, 5.067, -13.072], [0.316, 7.704, -12.69], [-5.694, 5.569, -12.663], [-1.796, 3.585, -12.653], [-3.667, 9.702, -12.588], [-1.716, 6.087, -11.934], [0.277, 10.108, -11.657], [-7.461, 4.088, -11.67], [-3.682, 4.611, -11.685], [0.326, 2.568, -11.772], [-5.556, 7.832, -11.61], [2.402, 7.092, -11.594], [-1.661, 8.428, -11.579], [-0.548, 4.443, -10.708], [-1.666, 2.046, -10.313], [-2.179, 10.561, -10.167], [-6.202, 5.544, -10.102], [1.92, 5.548, -9.762], [-2.022, 6.18, -9.621], [-3.98, 2.114, -8.843], [-0.002, 1.931, -8.46], [-4.182, 6.03, -8.557], [-4.005, 9.961, -8.527], [0.026, 6.131, -8.277], [-3.998, 3.99, -7.198], [-4.028, 11.97, -7.075], [0.038, 8.264, -7.122], [-0.021, 3.972, -7.019], [-4.016, 8.01, -7.069], [-5.993, 3.991, -5.702], [2.013, 4.01, -5.648], [2.007, 8.054, -5.658], [-2.052, 4.003, -5.674], [-1.982, 8.042, -5.69], [-2.007, 10.037, -4.256], [-6.022, 6.022, -4.256], [2.007, 6.022, -4.256], [-2.007, 2.007, -4.256], [-2.007, 6.022, -4.256], [0.0, 10.037, -2.844], [-4.015, 6.022, -2.844], [-4.015, 10.037, -2.844], [0.0, 2.007, -2.844], [0.0, 6.022, -2.844], [-4.015, 4.015, -1.422], [-4.015, 8.029, -1.422], [0.0, 0.0, -1.422], [0.0, 4.015, -1.422], [0.0, 8.029, -1.422], [-6.022, 4.015, 0.0], [2.007, 4.015, 0.0], [2.007, 8.029, 0.0], [-2.007, 4.015, 0.0], [-2.007, 8.029, 0.0], [-2.007, 10.037, 1.411], [-6.022, 6.022, 1.411], [2.007, 6.022, 1.411], [-2.007, 2.007, 1.411], [-2.007, 6.022, 1.411], [0.0, 10.037, 2.822], [-4.015, 6.022, 2.822], [-4.015, 10.037, 2.822], [0.0, 2.007, 2.822], [0.0, 6.022, 2.822], [-4.015, 4.015, 4.245], [-4.015, 8.029, 4.245], [0.0, 0.0, 4.245], [0.0, 4.015, 4.245], [0.0, 8.029, 4.245], [-6.026, 4.03, 5.682], [1.991, 4.083, 5.703], [2.007, 8.014, 5.703], [-1.988, 3.934, 5.66], [-2.004, 8.024, 5.645], [-1.984, 5.974, 6.961], [-1.958, 10.014, 7.059], [-6.153, 6.079, 7.055], [-1.946, 1.96, 7.143], [2.033, 6.065, 7.196], [-4.037, 5.962, 8.256], [0.056, 9.919, 8.524], [-3.898, 10.14, 8.537], [-0.118, 6.043, 8.567], [-0.015, 2.045, 8.653], [-4.525, 3.99, 9.627], [-3.776, 7.958, 9.617], [-7.372, 4.094, 10.1], [-0.033, 8.046, 10.227], [-0.25, 4.111, 10.194], [-1.63, 6.309, 10.609], [-5.896, 7.864, 11.059], [2.654, 7.26, 11.694], [-1.486, 9.624, 11.734], [-3.431, 5.428, 11.77], [-5.527, 3.978, 11.727], [0.711, 5.976, 11.818], [-3.382, 7.897, 11.944], [-1.403, 2.329, 11.918], [-1.258, 4.624, 12.659], [0.782, 8.572, 12.583], [-3.362, 10.418, 12.818], [-5.391, 6.334, 12.754], [-1.32, 7.1, 13.143], [-7.526, 5.021, 13.111], [-3.501, 3.122, 13.193], [-5.432, 9.004, 13.284], [0.647, 3.429, 14.053], [2.664, 7.502, 14.09], [-1.281, 9.553, 14.101], [-3.293, 5.587, 14.114], [-5.502, 4.149, 14.359], [0.54, 6.001, 14.42], [-3.41, 8.127, 14.46], [-1.518, 2.059, 14.406], [-1.363, 4.519, 15.26], [0.65, 8.523, 15.267], [-5.39, 6.556, 15.286], [-3.357, 10.58, 15.301], [-1.458, 7.063, 15.676], [-5.442, 9.135, 15.77], [-3.521, 3.069, 15.664], [-7.522, 5.122, 15.629], [0.677, 3.528, 16.622], [-3.343, 5.497, 16.63], [2.69, 7.562, 16.617], [-1.337, 9.511, 16.618], [-5.466, 4.072, 17.063], [-1.451, 2.078, 17.067], [-3.437, 8.066, 17.07], [0.574, 6.083, 17.07], [-1.337, 4.541, 17.928], [-5.367, 6.52, 17.927], [0.668, 8.558, 17.903], [-3.361, 10.532, 17.921], [-7.52, 5.087, 18.267], [-3.494, 3.109, 18.281], [-5.511, 9.093, 18.309], [-1.469, 7.118, 18.276], [-1.39, 9.576, 19.133], [2.622, 7.556, 19.124], [-3.399, 5.553, 19.142], [0.612, 3.535, 19.148], [-1.512, 2.088, 19.586], [-5.511, 4.114, 19.591], [0.495, 6.094, 19.569], [-3.508, 8.123, 19.532], [-3.362, 10.549, 20.527], [0.642, 8.542, 20.485], [-5.361, 6.54, 20.534], [-1.355, 4.509, 20.542]]}, "structure_relaxed_in_r2scan": {"lattice_angstrom": [[4.015, 8.029, 0.0], [-8.029, 4.015, 0.0], [4.107, 1.44, 36.154]], "species": ["Ta", "Ta", "Ta", "Ta", "Ni", "Ni", "Ni", "Ni", "Ni", "Ni", "Ni", "Ni", "Ta", "Ta", "Ta", "Ta", "Ni", "Ni", "Ni", "Ni", "Ni", "Ni", "Ni", "As", "Ni", "As", "As", "As", "As", "Al", "Al", "Al", "Al", "Al", "As", "As", "As", "As", "As", "Ga", "Ga", "Ga", "Ga", "Ga", "As", "As", "As", "As", "As", "Al", "Al", "Al", "Al", "Al", "As", "As", "As", "As", "As", "Ga", "Ga", "Ga", "Ga", "Ga", "As", "As", "As", "As", "As", "Al", "Al", "Al", "Al", "Al", "As", "As", "As", "As", "As", "Ga", "Ga", "Ga", "Ga", "Ga", "As", "As", "As", "As", "As", "Al", "Al", "Al", "Al", "Al", "As", "As", "As", "As", "As", "Ga", "Ga", "Ga", "Ga", "Ga", "Ni", "As", "As", "As", "As", "Ni", "Ni", "Ni", "As", "Ni", "Ni", "Ni", "Ni", "Ta", "Ta", "Ta", "Ta", "Ni", "Ni", "Ni", "Ni", "Ni", "Ni", "Ni", "Ni", "Ta", "Ta", "Ta", "Ta", "Ni", "Ni", "Ni", "Ni", "Ni", "Ni", "Ni", "Ni", "Ta", "Ta", "Ta", "Ta", "Ni", "Ni", "Ni", "Ni", "Ni", "Ni", "Ni", "Ni", "Ta", "Ta", "Ta", "Ta", "Ni", "Ni", "Ni", "Ni", "Ni", "Ni", "Ni", "Ni"], "cartesian_positions_angstrom": [[-5.575, 5.647, -15.266], [-1.544, 3.647, -15.246], [-3.567, 9.697, -15.218], [0.463, 7.659, -15.218], [-5.469, 8.141, -14.358], [-1.424, 6.108, -14.418], [-3.487, 2.074, -14.373], [-7.472, 4.162, -14.355], [0.431, 2.708, -14.174], [-3.629, 4.646, -14.094], [-1.621, 8.678, -14.022], [2.424, 6.699, -13.99], [-3.497, 7.08, -13.227], [-5.58, 3.075, -13.11], [-1.468, 1.205, -13.096], [0.537, 5.079, -13.069], [0.353, 7.716, -12.715], [-5.646, 5.581, -12.682], [-1.723, 3.646, -12.728], [-3.68, 9.654, -12.638], [-1.617, 6.117, -11.936], [0.405, 10.144, -11.809], [-7.376, 4.041, -11.702], [-3.639, 4.619, -11.736], [0.352, 2.534, -11.811], [-5.458, 7.821, -11.667], [2.479, 7.119, -11.633], [-1.606, 8.483, -11.617], [-0.489, 4.403, -10.688], [-1.714, 2.128, -10.269], [-2.208, 10.503, -10.128], [-6.234, 5.535, -10.111], [1.848, 5.587, -9.838], [-2.044, 6.085, -9.629], [-4.02, 2.123, -8.794], [-0.034, 1.912, -8.449], [-4.207, 6.008, -8.556], [-4.07, 9.936, -8.537], [0.014, 6.147, -8.273], [-4.026, 3.983, -7.165], [-4.071, 11.952, -7.062], [0.006, 8.273, -7.1], [-0.022, 3.982, -7.029], [-4.045, 7.996, -7.077], [-6.026, 3.99, -5.692], [1.999, 4.009, -5.643], [1.979, 8.049, -5.64], [-2.057, 4.007, -5.67], [-2.016, 8.04, -5.684], [-2.007, 10.037, -4.256], [-6.022, 6.022, -4.256], [2.007, 6.022, -4.256], [-2.007, 2.007, -4.256], [-2.007, 6.022, -4.256], [0.0, 10.037, -2.844], [-4.015, 6.022, -2.844], [-4.015, 10.037, -2.844], [0.0, 2.007, -2.844], [0.0, 6.022, -2.844], [-4.015, 4.015, -1.422], [-4.015, 8.029, -1.422], [0.0, 0.0, -1.422], [0.0, 4.015, -1.422], [0.0, 8.029, -1.422], [-6.022, 4.015, 0.0], [2.007, 4.015, 0.0], [2.007, 8.029, 0.0], [-2.007, 4.015, 0.0], [-2.007, 8.029, 0.0], [-2.007, 10.037, 1.411], [-6.022, 6.022, 1.411], [2.007, 6.022, 1.411], [-2.007, 2.007, 1.411], [-2.007, 6.022, 1.411], [0.0, 10.037, 2.822], [-4.015, 6.022, 2.822], [-4.015, 10.037, 2.822], [0.0, 2.007, 2.822], [0.0, 6.022, 2.822], [-4.015, 4.015, 4.245], [-4.015, 8.029, 4.245], [0.0, 0.0, 4.245], [0.0, 4.015, 4.245], [0.0, 8.029, 4.245], [-6.029, 4.026, 5.673], [1.989, 4.08, 5.691], [2.011, 8.012, 5.693], [-1.992, 3.93, 5.645], [-2.007, 8.022, 5.643], [-1.994, 5.962, 6.96], [-1.967, 10.016, 7.064], [-6.174, 6.079, 7.055], [-1.935, 1.961, 7.139], [2.034, 6.059, 7.193], [-4.056, 5.948, 8.24], [0.06, 9.936, 8.524], [-3.904, 10.12, 8.551], [-0.113, 6.036, 8.537], [-0.025, 2.073, 8.677], [-4.51, 4.005, 9.668], [-3.668, 7.916, 9.62], [-7.402, 4.089, 10.106], [0.023, 8.072, 10.207], [-0.157, 4.178, 10.252], [-1.621, 6.381, 10.554], [-5.803, 7.762, 11.069], [2.709, 7.202, 11.729], [-1.429, 9.602, 11.767], [-3.353, 5.473, 11.746], [-5.575, 3.917, 11.737], [0.62, 6.147, 11.85], [-3.345, 7.928, 11.954], [-1.447, 2.329, 11.918], [-1.256, 4.615, 12.599], [0.782, 8.604, 12.634], [-3.321, 10.394, 12.856], [-5.374, 6.22, 12.729], [-1.325, 7.092, 13.176], [-7.542, 5.001, 13.084], [-3.531, 3.139, 13.208], [-5.464, 9.002, 13.24], [0.646, 3.409, 14.035], [2.658, 7.5, 14.106], [-1.303, 9.543, 14.124], [-3.29, 5.591, 14.088], [-5.511, 4.141, 14.376], [0.555, 5.994, 14.434], [-3.432, 8.133, 14.458], [-1.519, 2.075, 14.381], [-1.362, 4.528, 15.242], [0.645, 8.542, 15.283], [-5.404, 6.578, 15.243], [-3.374, 10.587, 15.318], [-1.446, 7.074, 15.698], [-5.424, 9.139, 15.791], [-3.505, 3.079, 15.678], [-7.54, 5.128, 15.616], [0.653, 3.546, 16.576], [-3.369, 5.525, 16.584], [2.67, 7.576, 16.602], [-1.343, 9.551, 16.618], [-5.457, 4.092, 17.078], [-1.44, 2.081, 17.082], [-3.426, 8.072, 17.073], [0.58, 6.078, 17.078], [-1.37, 4.548, 17.874], [-5.388, 6.549, 17.879], [0.65, 8.567, 17.872], [-3.371, 10.56, 17.908], [-7.496, 5.099, 18.287], [-3.487, 3.095, 18.304], [-5.486, 9.104, 18.309], [-1.458, 7.102, 18.306], [-1.397, 9.576, 19.13], [2.624, 7.564, 19.108], [-3.418, 5.564, 19.112], [0.603, 3.556, 19.117], [-1.482, 2.086, 19.612], [-5.502, 4.09, 19.612], [0.533, 6.107, 19.583], [-3.495, 8.106, 19.552], [-3.35, 10.549, 20.536], [0.651, 8.564, 20.476], [-5.388, 6.533, 20.497], [-1.372, 4.549, 20.508]]}}, {"contact_face": "(101)", "contact_strains_percent": [2.1, -4.8], "area_angstrom2": 64.5, "formula": "Al16As33Ga17Ni50Ta20", "electron_barrier_eV": 0.88, "hole_barrier_eV": 0.86, "interface_energy_J_per_m2": 0.69, "rough_electron_barriers_at_the_semiconductors_upper_and_lower_faces_from_the_field_in_its_middle_eV": [0.76, 1.0], "k_mesh": [4, 4, 1], "largest_force_eV_per_angstrom": 0.047, "relaxation_settled": true, "thickest_mixed_layer_angstrom": 0.0, "contact_atoms": 70, "contact_atoms_over_3.6_angstrom_from_the_semiconductors": 40, "structure_from_the_learned_potential": {"lattice_angstrom": [[-8.029, 0.0, 0.0], [-4.015, -8.029, 0.0], [5.249, 3.441, 36.019]], "species": ["Ni", "Ni", "Ni", "Ni", "Ni", "Ta", "Ta", "Ta", "Ta", "Ta", "Ni", "Ni", "Ni", "Ni", "Ni", "Ni", "Ni", "Ni", "Ni", "Ni", "As", "Al", "Al", "Al", "Al", "As", "As", "As", "As", "Ga", "Ga", "Ga", "Ga", "As", "As", "As", "As", "Al", "Al", "Al", "Al", "As", "As", "As", "As", "Ga", "Ga", "Ga", "Ga", "As", "As", "As", "As", "Al", "Al", "Al", "Al", "As", "As", "As", "As", "Ga", "Ga", "Ga", "Ga", "As", "As", "As", "As", "Al", "Al", "Al", "Al", "As", "As", "As", "As", "Ga", "Ga", "Ga", "Ga", "Ga", "As", "As", "As", "As", "Ni", "Ni", "Ni", "Ni", "Ni", "Ni", "Ni", "Ni", "Ni", "Ni", "Ta", "Ta", "Ta", "Ta", "Ta", "Ni", "Ni", "Ni", "Ni", "Ni", "Ni", "Ni", "Ni", "Ni", "Ni", "Ta", "Ta", "Ta", "Ta", "Ta", "Ni", "Ni", "Ni", "Ni", "Ni", "Ni", "Ni", "Ni", "Ni", "Ni", "Ta", "Ta", "Ta", "Ta", "Ta", "Ni", "Ni", "Ni", "Ni", "Ni"], "cartesian_positions_angstrom": [[-8.727, -4.02, -13.845], [-8.735, -7.249, -13.825], [-0.704, -0.79, -13.825], [-4.723, -5.665, -13.779], [-4.721, -2.375, -13.773], [-3.064, -4.021, -12.882], [-11.07, -7.262, -12.796], [-3.039, -0.777, -12.796], [-7.038, -5.64, -12.794], [-7.038, -2.401, -12.793], [-9.381, -5.65, -11.981], [-1.352, -2.393, -11.983], [-5.388, -4.025, -11.823], [-5.351, -7.288, -11.812], [-5.353, -0.755, -11.817], [-7.704, -4.021, -10.936], [-3.65, -2.464, -10.889], [-3.647, -5.579, -10.882], [-7.67, -7.196, -10.833], [-7.67, -0.847, -10.831], [-9.999, -4.019, -10.332], [-2.01, -0.953, -10.051], [-10.039, -7.092, -10.054], [-5.982, -2.353, -10.03], [-5.985, -5.691, -10.026], [-8.099, -1.844, -8.584], [-8.11, -6.183, -8.586], [-4.02, -2.005, -8.509], [-4.023, -6.024, -8.508], [-8.077, -4.012, -7.234], [-3.968, -4.014, -7.088], [-3.991, -0.021, -7.036], [-3.993, -8.002, -7.034], [-1.978, -4.014, -5.679], [-6.048, -4.014, -5.74], [-10.019, -8.024, -5.635], [-6.005, -8.034, -5.634], [-10.037, -6.022, -4.256], [-6.022, -6.022, -4.256], [-6.022, -2.007, -4.256], [-2.007, -2.007, -4.256], [-8.029, -6.022, -2.844], [-4.015, -6.022, -2.844], [-4.015, -2.007, -2.844], [-8.029, -2.007, -2.844], [-8.029, -4.015, -1.422], [-4.015, -4.015, -1.422], [-4.015, 0.0, -1.422], [0.0, 0.0, -1.422], [-2.007, -4.015, 0.0], [-6.022, -4.015, 0.0], [-10.037, -8.029, 0.0], [-6.022, -8.029, 0.0], [-10.037, -6.022, 1.411], [-6.022, -6.022, 1.411], [-6.022, -2.007, 1.411], [-2.007, -2.007, 1.411], [-8.029, -6.022, 2.822], [-4.015, -6.022, 2.822], [-4.015, -2.007, 2.822], [-8.029, -2.007, 2.822], [-8.029, -4.015, 4.245], [-4.015, -4.015, 4.245], [-4.015, 0.0, 4.245], [0.0, 0.0, 4.245], [-1.988, -4.012, 5.691], [-6.037, -4.014, 5.673], [-10.046, -8.041, 5.675], [-6.012, -8.034, 5.684], [-6.033, -6.018, 7.068], [-10.023, -6.036, 7.068], [-6.054, -2.016, 7.086], [-1.952, -2.002, 7.108], [-4.02, -2.042, 8.433], [-4.019, -5.978, 8.454], [-8.024, -6.072, 8.515], [-7.996, -2.019, 8.628], [-3.925, -3.991, 9.903], [-4.067, -0.097, 9.921], [-4.016, -7.912, 9.983], [-8.22, -4.118, 10.027], [-2.105, -3.79, 11.654], [-2.066, -0.63, 11.672], [-10.069, -6.963, 11.689], [-6.057, -5.372, 11.7], [-6.046, -2.179, 11.754], [-4.392, -0.533, 12.28], [-4.385, -7.068, 12.275], [-4.408, -3.798, 12.304], [-8.354, -5.332, 12.352], [-8.35, -2.185, 12.446], [-6.675, -7.023, 13.369], [-2.683, -2.154, 13.386], [-10.707, -5.433, 13.4], [-6.662, -0.526, 13.425], [-6.662, -3.793, 13.459], [-8.998, -3.789, 14.358], [-4.966, -5.409, 14.368], [-8.971, -6.987, 14.375], [-0.952, -0.569, 14.377], [-4.963, -2.17, 14.38], [-3.289, -3.792, 15.308], [-7.293, -5.411, 15.334], [-7.298, -2.169, 15.329], [-3.275, -0.563, 15.35], [-11.302, -6.998, 15.366], [-5.602, -3.79, 16.296], [-9.611, -5.382, 16.316], [-5.594, -6.996, 16.328], [-5.595, -0.575, 16.318], [-1.588, -2.188, 16.309], [-7.921, -3.787, 17.299], [-3.907, -5.384, 17.312], [-7.922, -6.999, 17.32], [-7.924, -0.579, 17.312], [-3.907, -2.187, 17.313], [-2.214, -3.786, 18.299], [-6.231, -5.387, 18.294], [-10.249, -7.001, 18.289], [-2.223, -0.583, 18.291], [-6.232, -2.186, 18.288], [-4.533, -3.785, 19.277], [-8.55, -5.394, 19.27], [-4.542, -7.005, 19.263], [-4.541, -0.579, 19.284], [-8.552, -2.178, 19.268], [-6.867, -3.785, 20.249], [-2.852, -5.402, 20.251], [-6.862, -7.002, 20.258], [-6.873, -0.577, 20.25], [-2.846, -2.182, 20.261], [-9.198, -3.789, 21.232], [-5.183, -5.401, 21.232], [-9.193, -6.987, 21.249], [-1.139, -0.577, 21.274], [-5.178, -2.201, 21.25]]}, "structure_relaxed_in_r2scan": {"lattice_angstrom": [[-8.029, 0.0, 0.0], [-4.015, -8.029, 0.0], [5.216, 3.444, 36.002]], "species": ["Ni", "Ni", "Ni", "Ni", "Ni", "Ta", "Ta", "Ta", "Ta", "Ta", "Ni", "Ni", "Ni", "Ni", "Ni", "Ni", "Ni", "Ni", "Ni", "Ni", "As", "Al", "Al", "Al", "Al", "As", "As", "As", "As", "Ga", "Ga", "Ga", "Ga", "As", "As", "As", "As", "Al", "Al", "Al", "Al", "As", "As", "As", "As", "Ga", "Ga", "Ga", "Ga", "As", "As", "As", "As", "Al", "Al", "Al", "Al", "As", "As", "As", "As", "Ga", "Ga", "Ga", "Ga", "As", "As", "As", "As", "Al", "Al", "Al", "Al", "As", "As", "As", "As", "Ga", "Ga", "Ga", "Ga", "Ga", "As", "As", "As", "As", "Ni", "Ni", "Ni", "Ni", "Ni", "Ni", "Ni", "Ni", "Ni", "Ni", "Ta", "Ta", "Ta", "Ta", "Ta", "Ni", "Ni", "Ni", "Ni", "Ni", "Ni", "Ni", "Ni", "Ni", "Ni", "Ta", "Ta", "Ta", "Ta", "Ta", "Ni", "Ni", "Ni", "Ni", "Ni", "Ni", "Ni", "Ni", "Ni", "Ni", "Ta", "Ta", "Ta", "Ta", "Ta", "Ni", "Ni", "Ni", "Ni", "Ni"], "cartesian_positions_angstrom": [[-8.717, -4.022, -13.841], [-8.728, -7.226, -13.799], [-0.699, -0.813, -13.796], [-4.724, -5.674, -13.739], [-4.722, -2.38, -13.744], [-3.069, -4.025, -12.879], [-11.067, -7.269, -12.793], [-3.04, -0.778, -12.793], [-7.039, -5.639, -12.775], [-7.037, -2.412, -12.779], [-9.39, -5.617, -11.99], [-1.362, -2.421, -11.993], [-5.409, -4.019, -11.809], [-5.365, -7.296, -11.813], [-5.363, -0.747, -11.825], [-7.714, -4.023, -10.901], [-3.678, -2.451, -10.921], [-3.678, -5.6, -10.92], [-7.691, -7.222, -10.849], [-7.686, -0.83, -10.854], [-10.032, -4.017, -10.313], [-2.0, -0.965, -10.069], [-10.036, -7.084, -10.073], [-5.99, -2.329, -10.036], [-5.991, -5.716, -10.033], [-8.094, -1.882, -8.584], [-8.097, -6.144, -8.59], [-4.013, -1.988, -8.525], [-4.014, -6.038, -8.524], [-8.088, -4.011, -7.205], [-3.954, -4.013, -7.117], [-3.986, -0.003, -7.049], [-3.988, -8.022, -7.049], [-1.988, -4.015, -5.667], [-6.036, -4.014, -5.74], [-10.015, -8.019, -5.642], [-6.0, -8.038, -5.64], [-10.037, -6.022, -4.256], [-6.022, -6.022, -4.256], [-6.022, -2.007, -4.256], [-2.007, -2.007, -4.256], [-8.029, -6.022, -2.844], [-4.015, -6.022, -2.844], [-4.015, -2.007, -2.844], [-8.029, -2.007, -2.844], [-8.029, -4.015, -1.422], [-4.015, -4.015, -1.422], [-4.015, 0.0, -1.422], [0.0, 0.0, -1.422], [-2.007, -4.015, 0.0], [-6.022, -4.015, 0.0], [-10.037, -8.029, 0.0], [-6.022, -8.029, 0.0], [-10.037, -6.022, 1.411], [-6.022, -6.022, 1.411], [-6.022, -2.007, 1.411], [-2.007, -2.007, 1.411], [-8.029, -6.022, 2.822], [-4.015, -6.022, 2.822], [-4.015, -2.007, 2.822], [-8.029, -2.007, 2.822], [-8.029, -4.015, 4.245], [-4.015, -4.015, 4.245], [-4.015, 0.0, 4.245], [0.0, 0.0, 4.245], [-1.994, -4.011, 5.683], [-6.034, -4.012, 5.665], [-10.043, -8.034, 5.666], [-6.017, -8.025, 5.671], [-6.03, -6.013, 7.082], [-10.023, -6.035, 7.089], [-6.054, -2.01, 7.083], [-1.961, -1.992, 7.1], [-4.019, -2.027, 8.438], [-4.02, -5.977, 8.489], [-8.017, -6.053, 8.544], [-8.006, -2.005, 8.605], [-3.924, -3.973, 9.933], [-4.089, -0.088, 9.934], [-4.046, -7.941, 9.986], [-8.286, -4.065, 10.009], [-2.089, -3.802, 11.66], [-2.007, -0.644, 11.679], [-10.02, -6.952, 11.704], [-6.004, -5.363, 11.706], [-6.023, -2.191, 11.736], [-4.362, -0.565, 12.29], [-4.335, -7.069, 12.29], [-4.386, -3.775, 12.336], [-8.304, -5.3, 12.367], [-8.312, -2.233, 12.42], [-6.653, -7.025, 13.392], [-2.653, -2.168, 13.408], [-10.682, -5.418, 13.433], [-6.644, -0.553, 13.434], [-6.632, -3.787, 13.498], [-8.978, -3.79, 14.353], [-4.952, -5.422, 14.362], [-8.963, -6.993, 14.363], [-0.936, -0.579, 14.36], [-4.946, -2.163, 14.38], [-3.284, -3.79, 15.291], [-7.286, -5.419, 15.323], [-7.294, -2.167, 15.328], [-3.26, -0.551, 15.339], [-11.296, -7.02, 15.349], [-5.62, -3.792, 16.265], [-9.629, -5.392, 16.282], [-5.604, -6.997, 16.31], [-5.603, -0.581, 16.303], [-1.605, -2.195, 16.284], [-7.935, -3.791, 17.294], [-3.919, -5.387, 17.299], [-7.936, -7.001, 17.311], [-7.939, -0.58, 17.302], [-3.92, -2.191, 17.306], [-2.224, -3.793, 18.286], [-6.241, -5.389, 18.273], [-10.261, -7.004, 18.276], [-2.233, -0.589, 18.279], [-6.242, -2.194, 18.272], [-4.558, -3.789, 19.263], [-8.574, -5.39, 19.254], [-4.564, -7.003, 19.25], [-4.562, -0.576, 19.271], [-8.575, -2.176, 19.252], [-6.889, -3.786, 20.249], [-2.87, -5.404, 20.251], [-6.877, -7.0, 20.254], [-6.892, -0.58, 20.243], [-2.863, -2.189, 20.258], [-9.215, -3.792, 21.229], [-5.198, -5.392, 21.232], [-9.214, -6.991, 21.238], [-1.16, -0.578, 21.26], [-5.203, -2.193, 21.24]]}}, {"contact_face": "(001)", "contact_strains_percent": [0.9, 0.9], "area_angstrom2": 80.6, "formula": "Al21As45Ga20Ni64Ta24", "electron_barrier_eV": 1.12, "hole_barrier_eV": 0.62, "interface_energy_J_per_m2": 1.39, "rough_electron_barriers_at_the_semiconductors_upper_and_lower_faces_from_the_field_in_its_middle_eV": [1.05, 1.19], "k_mesh": [4, 4, 1], "largest_force_eV_per_angstrom": 0.102, "relaxation_settled": true, "thickest_mixed_layer_angstrom": 1.0, "contact_atoms": 88, "contact_atoms_over_3.6_angstrom_from_the_semiconductors": 54, "structure_from_the_learned_potential": {"lattice_angstrom": [[4.015, 8.029, 0.0], [-8.029, 4.015, 0.0], [-1.79, -1.265, 37.365]], "species": ["Ta", "Ta", "Ta", "Ta", "Ta", "Ta", "Ta", "Ta", "Ni", "Ni", "Ni", "Ni", "Ni", "Ni", "Ni", "Ni", "Ni", "Ni", "Ni", "Ni", "As", "As", "Ni", "Ni", "Ni", "As", "As", "As", "Ni", "Al", "Al", "Al", "Al", "Al", "As", "As", "As", "As", "As", "Ga", "Ga", "Ga", "Ga", "Ga", "As", "As", "As", "As", "As", "Al", "Al", "Al", "Al", "Al", "As", "As", "As", "As", "As", "Ga", "Ga", "Ga", "Ga", "Ga", "As", "As", "As", "As", "As", "Al", "Al", "Al", "Al", "Al", "As", "As", "As", "As", "As", "Ga", "Ga", "Ga", "Ga", "Ga", "As", "As", "As", "As", "As", "Al", "Al", "Al", "Al", "Al", "As", "As", "As", "As", "As", "Ga", "Ga", "Ga", "Ga", "Al", "Ga", "As", "As", "As", "As", "As", "Ni", "Ni", "Ni", "Ni", "Ni", "Ni", "Ni", "Ni", "Ni", "Ni", "Ni", "Ni", "Ni", "Ni", "Ni", "Ni", "Ta", "Ta", "Ta", "Ta", "Ta", "Ta", "Ta", "Ta", "Ni", "Ni", "Ni", "Ni", "Ni", "Ni", "Ni", "Ni", "Ni", "Ni", "Ni", "Ni", "Ni", "Ni", "Ni", "Ni", "Ta", "Ta", "Ta", "Ta", "Ta", "Ta", "Ta", "Ta", "Ni", "Ni", "Ni", "Ni", "Ni", "Ni", "Ni", "Ni", "Ni", "Ni", "Ni", "Ni", "Ni", "Ni", "Ni", "Ni"], "cartesian_positions_angstrom": [[-4.496, 7.589, -14.703], [-3.463, 4.379, -14.696], [-2.351, 1.507, -14.728], [2.397, 6.491, -14.713], [-0.47, 5.581, -14.703], [0.562, 2.394, -14.71], [-1.63, 8.462, -14.642], [-6.373, 3.511, -14.638], [-1.305, 3.537, -13.507], [0.44, 7.806, -13.474], [-0.388, 0.228, -13.463], [-3.602, 9.738, -13.319], [1.394, 4.379, -13.35], [-2.659, 6.28, -13.305], [-0.446, 10.259, -13.268], [-5.294, 5.725, -13.241], [-0.459, 5.912, -12.211], [0.484, 2.154, -12.193], [2.107, 6.571, -12.135], [-2.134, 1.545, -12.129], [-3.914, 4.131, -11.984], [-4.118, 7.766, -11.974], [-1.791, 8.214, -11.905], [-6.244, 3.8, -11.843], [-1.752, 4.0, -11.289], [0.381, 8.026, -11.185], [3.593, 8.164, -11.164], [0.584, 4.148, -11.122], [-3.829, 9.882, -10.912], [-1.579, 10.06, -10.308], [-6.082, 5.681, -10.206], [-1.936, 6.105, -10.166], [1.922, 5.901, -9.781], [-1.886, 2.249, -9.755], [-4.031, 6.026, -8.754], [-3.929, 9.966, -8.542], [-3.972, 2.048, -8.465], [0.14, 2.0, -8.416], [-0.099, 6.079, -8.397], [-4.035, 7.948, -7.186], [-4.023, 4.106, -7.155], [-4.001, 12.006, -7.102], [0.016, 4.035, -7.03], [-0.02, 8.066, -7.026], [-6.004, 4.016, -5.679], [2.046, 4.013, -5.666], [2.023, 8.027, -5.662], [-2.034, 4.023, -5.677], [-2.059, 8.024, -5.672], [-2.007, 10.037, -4.256], [-6.022, 6.022, -4.256], [2.007, 6.022, -4.256], [-2.007, 2.007, -4.256], [-2.007, 6.022, -4.256], [0.0, 10.037, -2.844], [-4.015, 6.022, -2.844], [-4.015, 10.037, -2.844], [0.0, 2.007, -2.844], [0.0, 6.022, -2.844], [-4.015, 4.015, -1.422], [-4.015, 8.029, -1.422], [0.0, 0.0, -1.422], [0.0, 4.015, -1.422], [0.0, 8.029, -1.422], [-6.022, 4.015, 0.0], [2.007, 4.015, 0.0], [2.007, 8.029, 0.0], [-2.007, 4.015, 0.0], [-2.007, 8.029, 0.0], [-2.007, 10.037, 1.411], [-6.022, 6.022, 1.411], [2.007, 6.022, 1.411], [-2.007, 2.007, 1.411], [-2.007, 6.022, 1.411], [0.0, 10.037, 2.822], [-4.015, 6.022, 2.822], [-4.015, 10.037, 2.822], [0.0, 2.007, 2.822], [0.0, 6.022, 2.822], [-4.015, 4.015, 4.245], [-4.015, 8.029, 4.245], [0.0, 0.0, 4.245], [0.0, 4.015, 4.245], [0.0, 8.029, 4.245], [-6.01, 4.058, 5.711], [2.008, 3.949, 5.645], [2.012, 8.074, 5.665], [-2.03, 4.03, 5.647], [-1.997, 8.009, 5.712], [1.874, 5.995, 6.937], [-1.903, 10.063, 7.07], [-2.029, 2.07, 7.09], [-1.97, 5.973, 7.137], [-6.027, 6.042, 7.199], [-4.054, 9.997, 8.216], [0.031, 5.628, 8.458], [-0.079, 2.24, 8.578], [-3.941, 1.971, 8.615], [-4.005, 5.916, 8.63], [3.62, 8.016, 9.399], [-0.032, 7.739, 9.589], [-3.861, 8.111, 9.709], [-0.185, 3.13, 11.036], [-4.101, 5.138, 11.087], [-3.331, 2.408, 11.097], [1.893, 7.39, 11.294], [-2.12, 9.272, 11.337], [-1.595, 6.166, 11.366], [-5.707, 8.206, 11.364], [-7.103, 4.368, 11.394], [-0.203, 8.119, 12.14], [-2.06, 4.065, 12.238], [-3.495, 7.388, 12.268], [-5.31, 3.286, 12.288], [0.522, 5.37, 12.316], [-1.368, 1.363, 12.308], [-6.041, 6.144, 12.324], [-4.172, 10.204, 12.375], [-4.078, 5.163, 13.606], [-0.096, 3.164, 13.61], [-3.382, 2.238, 13.606], [1.829, 7.252, 13.617], [-2.14, 9.18, 13.631], [-1.453, 6.282, 13.645], [-7.353, 4.295, 13.653], [-5.454, 8.306, 13.644], [-1.287, 1.244, 14.91], [-2.198, 4.178, 14.91], [-4.216, 10.239, 14.911], [0.657, 5.274, 14.912], [-5.292, 3.24, 14.921], [-0.207, 8.223, 14.908], [-3.359, 7.272, 14.917], [-6.204, 6.215, 14.943], [-4.166, 5.147, 16.205], [-3.331, 2.279, 16.196], [-0.151, 3.153, 16.205], [-7.34, 4.299, 16.198], [-2.173, 9.158, 16.192], [-1.395, 6.33, 16.193], [1.849, 7.159, 16.182], [-5.4, 8.358, 16.196], [-6.153, 6.236, 17.508], [-5.366, 3.212, 17.501], [-2.146, 4.216, 17.494], [-1.342, 1.218, 17.49], [-4.138, 10.239, 17.501], [-3.434, 7.266, 17.502], [-0.131, 8.222, 17.487], [0.594, 5.272, 17.494], [-0.243, 3.186, 18.797], [-7.268, 4.262, 18.806], [-4.261, 5.181, 18.808], [-3.257, 2.254, 18.786], [1.792, 7.189, 18.785], [-5.325, 8.317, 18.807], [-2.233, 9.18, 18.803], [-1.316, 6.3, 18.788], [-6.201, 6.328, 20.105], [-5.334, 3.106, 20.102], [-2.181, 4.322, 20.089], [-1.296, 1.125, 20.086], [-4.113, 10.299, 20.118], [-3.454, 7.197, 20.117], [-0.119, 8.288, 20.085], [0.586, 5.206, 20.094], [-0.306, 3.125, 21.403], [-7.183, 4.314, 21.434], [-4.344, 5.107, 21.415], [-3.181, 2.342, 21.354], [1.83, 7.069, 21.376], [-5.334, 8.439, 21.435], [-2.236, 9.052, 21.44], [-1.362, 6.428, 21.375]]}, "structure_relaxed_in_r2scan": {"lattice_angstrom": [[4.015, 8.029, 0.0], [-8.029, 4.015, 0.0], [-1.784, -1.245, 37.342]], "species": ["Ta", "Ta", "Ta", "Ta", "Ta", "Ta", "Ta", "Ta", "Ni", "Ni", "Ni", "Ni", "Ni", "Ni", "Ni", "Ni", "Ni", "Ni", "Ni", "Ni", "As", "As", "Ni", "Ni", "Ni", "As", "As", "As", "Ni", "Al", "Al", "Al", "Al", "Al", "As", "As", "As", "As", "As", "Ga", "Ga", "Ga", "Ga", "Ga", "As", "As", "As", "As", "As", "Al", "Al", "Al", "Al", "Al", "As", "As", "As", "As", "As", "Ga", "Ga", "Ga", "Ga", "Ga", "As", "As", "As", "As", "As", "Al", "Al", "Al", "Al", "Al", "As", "As", "As", "As", "As", "Ga", "Ga", "Ga", "Ga", "Ga", "As", "As", "As", "As", "As", "Al", "Al", "Al", "Al", "Al", "As", "As", "As", "As", "As", "Ga", "Ga", "Ga", "Ga", "Al", "Ga", "As", "As", "As", "As", "As", "Ni", "Ni", "Ni", "Ni", "Ni", "Ni", "Ni", "Ni", "Ni", "Ni", "Ni", "Ni", "Ni", "Ni", "Ni", "Ni", "Ta", "Ta", "Ta", "Ta", "Ta", "Ta", "Ta", "Ta", "Ni", "Ni", "Ni", "Ni", "Ni", "Ni", "Ni", "Ni", "Ni", "Ni", "Ni", "Ni", "Ni", "Ni", "Ni", "Ni", "Ta", "Ta", "Ta", "Ta", "Ta", "Ta", "Ta", "Ta", "Ni", "Ni", "Ni", "Ni", "Ni", "Ni", "Ni", "Ni", "Ni", "Ni", "Ni", "Ni", "Ni", "Ni", "Ni", "Ni"], "cartesian_positions_angstrom": [[-4.493, 7.545, -14.689], [-3.489, 4.386, -14.693], [-2.405, 1.5, -14.738], [2.445, 6.481, -14.728], [-0.482, 5.548, -14.69], [0.543, 2.41, -14.702], [-1.586, 8.448, -14.648], [-6.427, 3.484, -14.636], [-1.348, 3.511, -13.52], [0.501, 7.757, -13.486], [-0.438, 0.234, -13.448], [-3.598, 9.694, -13.311], [1.43, 4.416, -13.36], [-2.652, 6.266, -13.313], [-0.494, 10.279, -13.26], [-5.328, 5.684, -13.253], [-0.466, 5.938, -12.171], [0.447, 2.147, -12.185], [2.134, 6.528, -12.098], [-2.146, 1.588, -12.145], [-3.916, 4.128, -11.949], [-4.131, 7.711, -11.965], [-1.786, 8.204, -11.93], [-6.277, 3.799, -11.861], [-1.752, 4.005, -11.292], [0.389, 8.07, -11.221], [3.569, 8.141, -11.154], [0.583, 4.161, -11.147], [-3.796, 9.882, -10.919], [-1.547, 10.068, -10.342], [-6.036, 5.782, -10.25], [-1.968, 6.061, -10.144], [1.949, 5.863, -9.749], [-1.893, 2.252, -9.76], [-4.036, 6.041, -8.711], [-3.929, 9.958, -8.527], [-3.97, 2.047, -8.462], [0.154, 2.004, -8.447], [-0.1, 6.078, -8.415], [-4.026, 7.956, -7.15], [-4.024, 4.1, -7.138], [-3.996, 12.017, -7.109], [0.016, 4.028, -7.038], [-0.01, 8.061, -7.025], [-6.008, 4.017, -5.674], [2.037, 4.02, -5.658], [2.028, 8.03, -5.665], [-2.028, 4.019, -5.673], [-2.044, 8.024, -5.663], [-2.007, 10.037, -4.256], [-6.022, 6.022, -4.256], [2.007, 6.022, -4.256], [-2.007, 2.007, -4.256], [-2.007, 6.022, -4.256], [0.0, 10.037, -2.844], [-4.015, 6.022, -2.844], [-4.015, 10.037, -2.844], [0.0, 2.007, -2.844], [0.0, 6.022, -2.844], [-4.015, 4.015, -1.422], [-4.015, 8.029, -1.422], [0.0, 0.0, -1.422], [0.0, 4.015, -1.422], [0.0, 8.029, -1.422], [-6.022, 4.015, 0.0], [2.007, 4.015, 0.0], [2.007, 8.029, 0.0], [-2.007, 4.015, 0.0], [-2.007, 8.029, 0.0], [-2.007, 10.037, 1.411], [-6.022, 6.022, 1.411], [2.007, 6.022, 1.411], [-2.007, 2.007, 1.411], [-2.007, 6.022, 1.411], [0.0, 10.037, 2.822], [-4.015, 6.022, 2.822], [-4.015, 10.037, 2.822], [0.0, 2.007, 2.822], [0.0, 6.022, 2.822], [-4.015, 4.015, 4.245], [-4.015, 8.029, 4.245], [0.0, 0.0, 4.245], [0.0, 4.015, 4.245], [0.0, 8.029, 4.245], [-6.011, 4.054, 5.698], [2.01, 3.947, 5.642], [2.013, 8.072, 5.656], [-2.029, 4.025, 5.646], [-2.0, 8.01, 5.7], [1.871, 5.996, 6.935], [-1.901, 10.058, 7.066], [-2.026, 2.056, 7.092], [-1.978, 5.976, 7.131], [-6.032, 6.034, 7.196], [-4.053, 9.988, 8.218], [0.022, 5.643, 8.455], [-0.076, 2.237, 8.583], [-3.941, 1.962, 8.615], [-4.008, 5.897, 8.634], [3.678, 8.011, 9.42], [-0.023, 7.741, 9.604], [-3.884, 8.087, 9.71], [-0.159, 3.138, 11.065], [-4.118, 5.141, 11.118], [-3.329, 2.415, 11.106], [1.908, 7.457, 11.306], [-2.115, 9.265, 11.339], [-1.636, 6.145, 11.355], [-5.729, 8.219, 11.354], [-7.003, 4.341, 11.385], [-0.234, 8.109, 12.159], [-2.068, 4.05, 12.266], [-3.499, 7.388, 12.255], [-5.254, 3.254, 12.315], [0.504, 5.365, 12.312], [-1.361, 1.42, 12.307], [-6.07, 6.165, 12.337], [-4.182, 10.234, 12.347], [-4.107, 5.183, 13.619], [-0.113, 3.188, 13.639], [-3.356, 2.213, 13.624], [1.804, 7.277, 13.604], [-2.194, 9.195, 13.635], [-1.442, 6.267, 13.638], [-7.321, 4.292, 13.644], [-5.415, 8.307, 13.638], [-1.27, 1.248, 14.916], [-2.22, 4.186, 14.922], [-4.241, 10.259, 14.918], [0.677, 5.264, 14.918], [-5.27, 3.239, 14.936], [-0.241, 8.238, 14.916], [-3.334, 7.258, 14.931], [-6.22, 6.235, 14.953], [-4.205, 5.166, 16.21], [-3.296, 2.252, 16.2], [-0.186, 3.178, 16.208], [-7.304, 4.283, 16.195], [-2.229, 9.192, 16.195], [-1.344, 6.299, 16.189], [1.793, 7.196, 16.174], [-5.339, 8.336, 16.196], [-6.192, 6.25, 17.505], [-5.335, 3.204, 17.499], [-2.184, 4.23, 17.491], [-1.301, 1.204, 17.488], [-4.196, 10.269, 17.498], [-3.371, 7.247, 17.5], [-0.19, 8.242, 17.481], [0.659, 5.249, 17.488], [-0.245, 3.206, 18.792], [-7.272, 4.255, 18.802], [-4.263, 5.2, 18.804], [-3.261, 2.244, 18.778], [1.77, 7.217, 18.776], [-5.296, 8.293, 18.803], [-2.256, 9.208, 18.798], [-1.29, 6.275, 18.78], [-6.221, 6.305, 20.1], [-5.328, 3.146, 20.095], [-2.201, 4.29, 20.081], [-1.285, 1.168, 20.079], [-4.169, 10.286, 20.112], [-3.389, 7.207, 20.107], [-0.162, 8.268, 20.072], [0.65, 5.225, 20.078], [-0.278, 3.157, 21.392], [-7.235, 4.286, 21.422], [-4.308, 5.147, 21.41], [-3.222, 2.327, 21.335], [1.812, 7.137, 21.368], [-5.292, 8.363, 21.422], [-2.264, 9.122, 21.421], [-1.33, 6.358, 21.359]]}}, {"contact_face": "(101)", "contact_strains_percent": [-4.3, -4.8], "area_angstrom2": 96.7, "formula": "Al24As49Ga25Ni81Ta33", "electron_barrier_eV": 0.8, "hole_barrier_eV": 0.94, "interface_energy_J_per_m2": 0.78, "rough_electron_barriers_at_the_semiconductors_upper_and_lower_faces_from_the_field_in_its_middle_eV": [0.91, 0.69], "k_mesh": [4, 2, 1], "largest_force_eV_per_angstrom": 0.052, "relaxation_settled": true, "thickest_mixed_layer_angstrom": 0.5, "contact_atoms": 114, "contact_atoms_over_3.6_angstrom_from_the_semiconductors": 66, "structure_from_the_learned_potential": {"lattice_angstrom": [[8.029, 0.0, 0.0], [0.0, 12.044, 0.0], [2.323, -2.026, 36.798]], "species": ["Ni", "Ni", "Ni", "Ni", "Ni", "Ni", "Ni", "Ni", "Ta", "Ta", "Ta", "Ta", "Ta", "Ta", "Ta", "Ta", "Ni", "Ni", "Ni", "Ni", "Ni", "Ni", "Ni", "Ni", "Ni", "Ni", "Ni", "Ni", "Ni", "Ni", "Ni", "Ni", "As", "Al", "Al", "Al", "Al", "Al", "Al", "Ta", "As", "As", "As", "As", "As", "As", "Ga", "Ga", "Ga", "Ga", "Ga", "Ga", "As", "As", "As", "As", "As", "As", "Al", "Al", "Al", "Al", "Al", "Al", "As", "As", "As", "As", "As", "As", "Ga", "Ga", "Ga", "Ga", "Ga", "Ga", "As", "As", "As", "As", "As", "As", "Al", "Al", "Al", "Al", "Al", "Al", "As", "As", "As", "As", "As", "As", "Ga", "Ga", "Ga", "Ga", "Ga", "Ga", "As", "As", "As", "As", "As", "As", "Al", "Al", "Al", "Al", "Al", "Al", "As", "As", "As", "As", "As", "As", "Ga", "Ga", "Ga", "Ga", "Ga", "Ga", "As", "Ga", "As", "As", "Ni", "As", "As", "As", "Ni", "Ni", "Ni", "Ni", "Ni", "Ni", "Ni", "Ni", "Ni", "Ni", "Ni", "Ni", "Ni", "Ni", "Ni", "Ni", "Ta", "Ta", "Ta", "Ta", "Ta", "Ta", "Ta", "Ta", "Ni", "Ni", "Ni", "Ni", "Ni", "Ni", "Ni", "Ni", "Ni", "Ni", "Ni", "Ni", "Ni", "Ni", "Ni", "Ni", "Ta", "Ta", "Ta", "Ta", "Ta", "Ta", "Ta", "Ta", "Ni", "Ni", "Ni", "Ni", "Ni", "Ni", "Ni", "Ni", "Ni", "Ni", "Ni", "Ni", "Ni", "Ni", "Ni", "Ni", "Ta", "Ta", "Ta", "Ta", "Ta", "Ta", "Ta", "Ta", "Ni", "Ni", "Ni", "Ni", "Ni", "Ni", "Ni", "Ni"], "cartesian_positions_angstrom": [[0.79, 3.598, -14.053], [4.808, 5.136, -14.065], [4.779, 8.126, -14.031], [0.787, 9.69, -14.054], [4.788, 11.28, -14.022], [4.786, 2.083, -13.973], [0.771, 6.618, -13.998], [0.762, 0.715, -13.949], [7.109, 8.159, -13.029], [3.102, 3.65, -13.026], [3.077, 9.693, -13.021], [3.049, 6.633, -12.983], [7.099, 11.205, -12.972], [7.105, 5.103, -12.984], [7.058, 2.144, -12.914], [3.046, 0.65, -12.909], [5.356, 9.732, -12.088], [5.348, 6.561, -12.073], [1.342, 8.222, -11.975], [1.316, 11.127, -11.96], [5.347, 3.692, -11.928], [1.325, 2.312, -11.928], [5.322, 0.575, -11.886], [1.323, 5.017, -11.936], [3.664, 8.185, -11.033], [7.642, 6.639, -10.95], [3.599, 5.126, -10.892], [3.596, 2.249, -10.892], [7.647, 0.648, -10.887], [7.608, 9.62, -10.887], [3.608, 11.098, -10.862], [7.618, 3.629, -10.803], [5.918, 8.121, -10.394], [1.958, 0.686, -10.213], [1.939, 6.676, -10.194], [5.945, 11.06, -10.081], [5.877, 2.116, -10.077], [5.926, 5.213, -10.078], [1.912, 9.685, -10.07], [1.913, 3.682, -9.842], [0.085, 1.975, -8.7], [0.046, 5.967, -8.616], [4.039, 10.223, -8.59], [3.999, 5.858, -8.585], [8.015, 10.018, -8.525], [3.915, 2.056, -8.493], [4.043, 8.061, -7.254], [8.029, 8.011, -7.083], [-0.001, 12.021, -7.1], [0.051, 3.998, -7.1], [3.938, 0.038, -7.036], [3.991, 4.007, -7.017], [6.006, 0.019, -5.688], [6.053, 4.003, -5.694], [5.998, 8.014, -5.713], [1.962, 0.014, -5.635], [2.001, 4.009, -5.623], [2.053, 8.028, -5.728], [6.022, 10.037, -4.256], [6.022, 2.007, -4.256], [6.022, 6.022, -4.256], [2.007, 10.037, -4.256], [2.007, 2.007, -4.256], [2.007, 6.022, -4.256], [0.0, 10.037, -2.844], [0.0, 2.007, -2.844], [0.0, 6.022, -2.844], [4.015, 10.037, -2.844], [4.015, 2.007, -2.844], [4.015, 6.022, -2.844], [0.0, 0.0, -1.422], [8.029, 4.015, -1.422], [8.029, 8.029, -1.422], [4.015, 12.044, -1.422], [4.015, 4.015, -1.422], [4.015, 8.029, -1.422], [6.022, 0.0, 0.0], [6.022, 4.015, 0.0], [6.022, 8.029, 0.0], [2.007, 0.0, 0.0], [2.007, 4.015, 0.0], [2.007, 8.029, 0.0], [6.022, 10.037, 1.411], [6.022, 2.007, 1.411], [6.022, 6.022, 1.411], [2.007, 10.037, 1.411], [2.007, 2.007, 1.411], [2.007, 6.022, 1.411], [0.0, 10.037, 2.822], [0.0, 2.007, 2.822], [0.0, 6.022, 2.822], [4.015, 10.037, 2.822], [4.015, 2.007, 2.822], [4.015, 6.022, 2.822], [0.0, 0.0, 4.245], [8.029, 4.015, 4.245], [8.029, 8.029, 4.245], [4.015, 12.044, 4.245], [4.015, 4.015, 4.245], [4.015, 8.029, 4.245], [6.015, -0.006, 5.685], [6.026, 4.011, 5.668], [6.029, 8.025, 5.667], [2.017, -0.007, 5.66], [2.003, 4.005, 5.683], [1.999, 8.034, 5.697], [6.05, 6.02, 7.066], [2.025, 1.981, 7.074], [5.999, 2.017, 7.081], [6.019, 10.014, 7.087], [1.953, 6.011, 7.095], [2.016, 10.062, 7.099], [4.019, 6.044, 8.416], [0.007, 1.909, 8.439], [8.03, 10.06, 8.496], [4.02, 10.062, 8.527], [3.997, 1.992, 8.543], [7.988, 6.001, 8.604], [4.058, 4.076, 9.885], [3.926, 8.011, 9.881], [0.006, 3.856, 9.919], [0.187, 8.102, 9.976], [7.615, -0.014, 9.994], [4.47, 12.043, 10.012], [6.092, 2.833, 11.605], [2.085, 7.678, 11.616], [2.057, 4.711, 11.639], [6.084, 9.397, 11.673], [6.016, 0.143, 11.698], [2.001, 10.62, 11.78], [1.987, 1.604, 11.774], [5.968, 6.139, 11.783], [4.382, 4.438, 12.232], [0.34, 3.22, 12.262], [4.393, 7.821, 12.265], [0.287, 9.114, 12.363], [0.311, 0.095, 12.403], [4.253, 10.655, 12.466], [0.254, 6.15, 12.439], [4.238, 1.633, 12.492], [2.643, 6.138, 13.404], [6.588, 4.507, 13.453], [2.566, 3.22, 13.484], [6.587, 7.731, 13.497], [6.609, 10.656, 13.557], [2.573, 9.112, 13.55], [6.635, 1.672, 13.531], [2.556, 0.104, 13.568], [4.866, 6.132, 14.453], [4.862, 0.129, 14.495], [0.838, 7.627, 14.498], [0.828, 1.656, 14.529], [0.825, 4.652, 14.509], [4.831, 9.144, 14.55], [0.818, 10.642, 14.548], [4.828, 3.144, 14.547], [3.128, 7.554, 15.512], [7.137, 6.121, 15.487], [3.117, 1.644, 15.532], [3.124, 4.707, 15.523], [7.146, 0.146, 15.537], [7.135, 9.118, 15.573], [3.126, 10.672, 15.563], [7.129, 3.171, 15.571], [1.396, 0.135, 16.578], [5.407, 1.624, 16.574], [1.401, 3.182, 16.574], [5.401, 4.698, 16.596], [1.375, 6.124, 16.605], [5.408, 7.569, 16.565], [1.418, 9.104, 16.552], [5.425, 10.677, 16.568], [3.692, 0.122, 17.601], [7.711, 1.638, 17.61], [3.689, 3.15, 17.605], [7.683, 4.648, 17.644], [3.665, 6.144, 17.653], [7.703, 7.632, 17.613], [3.709, 9.13, 17.593], [7.718, 10.647, 17.608], [5.991, 0.124, 18.628], [1.98, 1.657, 18.624], [5.98, 3.123, 18.64], [1.941, 4.621, 18.683], [5.96, 6.178, 18.691], [1.967, 7.677, 18.657], [5.992, 9.121, 18.62], [1.977, 10.614, 18.616], [0.266, 0.124, 19.638], [4.261, 1.632, 19.672], [0.229, 3.09, 19.703], [4.245, 4.616, 19.687], [0.231, 6.187, 19.709], [4.24, 7.69, 19.73], [0.234, 9.133, 19.694], [4.269, 10.627, 19.641], [2.558, 0.107, 20.68], [6.549, 1.597, 20.707], [2.524, 3.111, 20.723], [6.548, 4.63, 20.703], [2.525, 6.145, 20.717], [6.522, 7.666, 20.75], [2.521, 9.174, 20.732], [6.566, 10.663, 20.682], [4.841, 0.066, 21.732], [0.808, 1.54, 21.758], [4.827, 3.126, 21.736], [0.818, 4.63, 21.742], [4.813, 6.099, 21.756], [0.785, 7.671, 21.792], [4.812, 9.251, 21.777], [0.83, 10.714, 21.74]]}, "structure_relaxed_in_r2scan": {"lattice_angstrom": [[8.029, 0.0, 0.0], [0.0, 12.044, 0.0], [2.38, -2.017, 36.761]], "species": ["Ni", "Ni", "Ni", "Ni", "Ni", "Ni", "Ni", "Ni", "Ta", "Ta", "Ta", "Ta", "Ta", "Ta", "Ta", "Ta", "Ni", "Ni", "Ni", "Ni", "Ni", "Ni", "Ni", "Ni", "Ni", "Ni", "Ni", "Ni", "Ni", "Ni", "Ni", "Ni", "As", "Al", "Al", "Al", "Al", "Al", "Al", "Ta", "As", "As", "As", "As", "As", "As", "Ga", "Ga", "Ga", "Ga", "Ga", "Ga", "As", "As", "As", "As", "As", "As", "Al", "Al", "Al", "Al", "Al", "Al", "As", "As", "As", "As", "As", "As", "Ga", "Ga", "Ga", "Ga", "Ga", "Ga", "As", "As", "As", "As", "As", "As", "Al", "Al", "Al", "Al", "Al", "Al", "As", "As", "As", "As", "As", "As", "Ga", "Ga", "Ga", "Ga", "Ga", "Ga", "As", "As", "As", "As", "As", "As", "Al", "Al", "Al", "Al", "Al", "Al", "As", "As", "As", "As", "As", "As", "Ga", "Ga", "Ga", "Ga", "Ga", "Ga", "As", "Ga", "As", "As", "Ni", "As", "As", "As", "Ni", "Ni", "Ni", "Ni", "Ni", "Ni", "Ni", "Ni", "Ni", "Ni", "Ni", "Ni", "Ni", "Ni", "Ni", "Ni", "Ta", "Ta", "Ta", "Ta", "Ta", "Ta", "Ta", "Ta", "Ni", "Ni", "Ni", "Ni", "Ni", "Ni", "Ni", "Ni", "Ni", "Ni", "Ni", "Ni", "Ni", "Ni", "Ni", "Ni", "Ta", "Ta", "Ta", "Ta", "Ta", "Ta", "Ta", "Ta", "Ni", "Ni", "Ni", "Ni", "Ni", "Ni", "Ni", "Ni", "Ni", "Ni", "Ni", "Ni", "Ni", "Ni", "Ni", "Ni", "Ta", "Ta", "Ta", "Ta", "Ta", "Ta", "Ta", "Ta", "Ni", "Ni", "Ni", "Ni", "Ni", "Ni", "Ni", "Ni"], "cartesian_positions_angstrom": [[0.782, 3.613, -14.054], [4.789, 5.166, -14.031], [4.764, 8.128, -14.025], [0.77, 9.7, -14.022], [4.772, 11.228, -14.002], [4.781, 2.09, -13.961], [0.76, 6.601, -13.962], [0.756, 0.702, -13.947], [7.108, 8.151, -13.02], [3.1, 3.652, -13.015], [3.06, 9.687, -12.99], [3.034, 6.643, -12.963], [7.079, 11.199, -12.958], [7.089, 5.099, -12.973], [7.059, 2.139, -12.928], [3.044, 0.647, -12.928], [5.355, 9.68, -12.099], [5.345, 6.603, -12.077], [1.346, 8.208, -11.973], [1.306, 11.162, -11.982], [5.352, 3.667, -11.951], [1.327, 2.289, -11.964], [5.325, 0.598, -11.918], [1.317, 5.009, -11.94], [3.667, 8.188, -10.998], [7.657, 6.624, -10.955], [3.604, 5.102, -10.901], [3.589, 2.238, -10.891], [7.64, 0.66, -10.883], [7.62, 9.639, -10.91], [3.621, 11.134, -10.894], [7.616, 3.605, -10.803], [5.94, 8.117, -10.374], [1.937, 0.684, -10.243], [1.945, 6.655, -10.207], [5.941, 11.066, -10.12], [5.864, 2.116, -10.106], [5.926, 5.206, -10.115], [1.917, 9.719, -10.098], [1.928, 3.67, -9.841], [0.097, 1.98, -8.724], [0.074, 5.982, -8.619], [4.05, 10.199, -8.603], [4.022, 5.866, -8.591], [8.027, 10.036, -8.535], [3.942, 2.058, -8.494], [4.043, 8.056, -7.244], [8.017, 8.019, -7.1], [-0.01, 12.03, -7.101], [0.052, 4.004, -7.11], [3.927, 0.03, -7.063], [4.0, 4.015, -7.024], [5.991, 0.015, -5.691], [6.057, 4.006, -5.685], [5.997, 8.017, -5.701], [1.96, 0.017, -5.636], [2.005, 4.007, -5.625], [2.041, 8.029, -5.723], [6.022, 10.037, -4.256], [6.022, 2.007, -4.256], [6.022, 6.022, -4.256], [2.007, 10.037, -4.256], [2.007, 2.007, -4.256], [2.007, 6.022, -4.256], [0.0, 10.037, -2.844], [0.0, 2.007, -2.844], [0.0, 6.022, -2.844], [4.015, 10.037, -2.844], [4.015, 2.007, -2.844], [4.015, 6.022, -2.844], [0.0, 0.0, -1.422], [8.029, 4.015, -1.422], [8.029, 8.029, -1.422], [4.015, 12.044, -1.422], [4.015, 4.015, -1.422], [4.015, 8.029, -1.422], [6.022, 0.0, 0.0], [6.022, 4.015, 0.0], [6.022, 8.029, 0.0], [2.007, 0.0, 0.0], [2.007, 4.015, 0.0], [2.007, 8.029, 0.0], [6.022, 10.037, 1.411], [6.022, 2.007, 1.411], [6.022, 6.022, 1.411], [2.007, 10.037, 1.411], [2.007, 2.007, 1.411], [2.007, 6.022, 1.411], [0.0, 10.037, 2.822], [0.0, 2.007, 2.822], [0.0, 6.022, 2.822], [4.015, 10.037, 2.822], [4.015, 2.007, 2.822], [4.015, 6.022, 2.822], [0.0, 0.0, 4.245], [8.029, 4.015, 4.245], [8.029, 8.029, 4.245], [4.015, 12.044, 4.245], [4.015, 4.015, 4.245], [4.015, 8.029, 4.245], [6.015, -0.011, 5.678], [6.024, 4.012, 5.658], [6.027, 8.022, 5.66], [2.015, -0.007, 5.654], [2.002, 4.009, 5.669], [1.998, 8.033, 5.685], [6.04, 6.016, 7.071], [2.025, 1.989, 7.073], [6.001, 2.016, 7.084], [6.016, 10.007, 7.098], [1.95, 6.009, 7.098], [2.012, 10.057, 7.105], [4.012, 6.039, 8.433], [0.013, 1.924, 8.45], [8.03, 10.059, 8.514], [4.013, 10.057, 8.541], [3.993, 1.983, 8.548], [7.982, 6.004, 8.607], [4.068, 4.063, 9.89], [3.913, 8.006, 9.915], [0.008, 3.877, 9.934], [0.213, 8.092, 9.991], [7.611, -0.004, 9.993], [4.472, 12.033, 10.029], [6.044, 2.812, 11.641], [2.065, 7.684, 11.649], [2.007, 4.707, 11.667], [6.036, 9.379, 11.725], [6.032, 0.195, 11.672], [1.977, 10.626, 11.798], [1.966, 1.596, 11.796], [5.928, 6.142, 11.793], [4.357, 4.437, 12.236], [0.294, 3.198, 12.279], [4.372, 7.809, 12.3], [0.252, 9.111, 12.381], [0.3, 0.098, 12.411], [4.244, 10.706, 12.462], [0.23, 6.184, 12.414], [4.211, 1.589, 12.512], [2.618, 6.136, 13.434], [6.572, 4.559, 13.476], [2.55, 3.188, 13.498], [6.567, 7.689, 13.535], [6.594, 10.698, 13.56], [2.568, 9.142, 13.558], [6.619, 1.64, 13.56], [2.534, 0.1, 13.601], [4.848, 6.132, 14.479], [4.853, 0.129, 14.516], [0.834, 7.63, 14.499], [0.816, 1.652, 14.541], [0.816, 4.653, 14.503], [4.833, 9.161, 14.544], [0.806, 10.643, 14.556], [4.831, 3.141, 14.535], [3.125, 7.6, 15.496], [7.128, 6.126, 15.483], [3.114, 1.649, 15.519], [3.114, 4.661, 15.506], [7.144, 0.136, 15.542], [7.133, 9.118, 15.548], [3.12, 10.67, 15.558], [7.126, 3.184, 15.549], [1.417, 0.14, 16.572], [5.425, 1.641, 16.568], [1.406, 3.163, 16.58], [5.406, 4.678, 16.592], [1.394, 6.134, 16.578], [5.419, 7.599, 16.562], [1.424, 9.122, 16.561], [5.438, 10.662, 16.571], [3.709, 0.127, 17.608], [7.722, 1.637, 17.612], [3.694, 3.144, 17.611], [7.696, 4.651, 17.626], [3.681, 6.147, 17.625], [7.712, 7.637, 17.607], [3.714, 9.14, 17.603], [7.73, 10.653, 17.609], [5.999, 0.125, 18.609], [1.983, 1.638, 18.614], [5.986, 3.127, 18.615], [1.955, 4.644, 18.639], [5.972, 6.169, 18.648], [1.974, 7.658, 18.624], [5.999, 9.136, 18.602], [1.986, 10.636, 18.602], [0.276, 0.122, 19.661], [4.279, 1.636, 19.684], [0.255, 3.118, 19.686], [4.265, 4.635, 19.677], [0.25, 6.171, 19.699], [4.261, 7.67, 19.713], [0.259, 9.143, 19.686], [4.288, 10.642, 19.656], [2.569, 0.113, 20.68], [6.57, 1.615, 20.69], [2.543, 3.125, 20.701], [6.564, 4.637, 20.688], [2.544, 6.147, 20.702], [6.544, 7.664, 20.722], [2.542, 9.168, 20.708], [6.583, 10.663, 20.68], [4.865, 0.089, 21.715], [0.825, 1.576, 21.735], [4.847, 3.141, 21.719], [0.842, 4.636, 21.721], [4.828, 6.122, 21.743], [0.813, 7.662, 21.762], [4.837, 9.218, 21.75], [0.849, 10.694, 21.722]]}}], "notes_on_the_results": {"notes": ["in cells 1 and 3 the two interfaces together are rich in the semiconductor's anions, as the search could choose among a face's endings and add atoms; a real contact with fewer to draw on could have another barrier", "the search could add or remove atoms at the chemical potentials given, as if from a reservoir, and the interface energy includes what that gained; had the two crystals been their only source, with pure elements left over or the alloy's proportions shifted, the same cells would give 1.40 J/m², or less if those elements reacted in turn", "along (001) this ordered alloy is a stack of pure planes, and the search tried only three of each face's four endings, so which parent compound's layer meets the contact, and a surplus of up to a plane, may come from that limit or from only a slight preference"]}, "run_times": ["structure search with the learned potential PET-MAD, 5 runs (136 to 212 atoms): 596 to 1,160 s each on 16 vCPUs (AMD EPYC, Intel Xeon).", "r²SCAN relaxation in our DFT code, 3 runs (136 to 174 atoms): 179 to 645 s each on 16 vCPUs (Intel Xeon).", "r²SCAN single point in our DFT code (165 atoms): 717 s on 60 vCPUs (AMD EPYC).", "r²SCAN single point in our DFT code (136 atoms): 271 s on 16 vCPUs (AMD EPYC).", "r²SCAN single point in our DFT code, 2 runs (174 to 212 atoms): 320 to 587 s each on 60 vCPUs (AMD EPYC, Intel Xeon).", "r²SCAN relaxation in our DFT code (212 atoms): 293 s on 60 vCPUs (Intel Xeon)."]}